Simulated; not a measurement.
{"formula": "HgBeS2", "space_group": "Pna2_1", "property": "surface energy and band edges", "of": {"face": "(1 1 0)", "terminations": ["HgS, with HgS at 0.40 Å beneath it as cut", "Hg, with S at 0.28 Å beneath it as cut"]}, "method": {"name": "r²SCAN on a slab, with HSE06 for the band edges that are marked so", "program": "dft", "known_error": "In our tests on ten faces, ionisation energies were on average 0.4 eV off in HSE06 and 0.8 in r²SCAN, and up to 1.1 and 1.7 too low (MgO), and seven faces' affinities 0.3 and 0.4 eV off on average, and up to 0.9 and 1.2; the surface energy is untested."}, "notes": ["The cut breaks 6.4 Hg–S (2.56 to 2.57 Å) and 3.2 Be–S (2.12 to 2.13 Å) bonds per nm², for the two new faces together.", "The slab's two sides differ, so its energy and stress are their means, and any pair of numbers is in the order of the terminations.", "The slab is bare and stoichiometric. A learned potential (PET-OMat) chose its cut and starting positions, from which r²SCAN relaxed it, with its middle held. A reconstruction may have been missed.", "The values leave out spin–orbit coupling.", "The remaining notes are on the crystal's structure and ground state.", "The gap in r²SCAN is typically 20 to 30% too narrow, by our tests."], "structure": {"cell": {"a": 6.446, "b": 7.65, "c": 6.249}, "sites": [["Hg", "4a", 0.0867, 0.1249, 0], ["Be", "4a", 0.0701, 0.6254, 0.0065], ["S", "4a", 0.0507, 0.5936, 0.6683], ["S", "4a", 0.1122, 0.1553, 0.5956]], "relaxed_in": "r²SCAN", "starting_structure": "a calculated one from the Alexandria database", "slab": {"atoms": 80, "thickness_A": 24.6, "surface_cell": {"a": 6.25, "b": 10.0, "gamma": 90.0}}}, "values": {"mean_surface_energy_J_per_m2": 0.35, "ionisation_energy_eV": [6.03, 6.25], "electron_affinity_eV": [4.05, 4.28], "ionisation_energy_hse06_eV": [6.36, 6.61], "electron_affinity_hse06_eV": [3.78, 4.03], "mean_tensile_surface_stress_averaged_over_directions_N_per_m": 0.1, "outer_atoms_move_out_from_slab_middle_A": [{"S": 0.1, "Hg": -0.33}, {"Hg": -0.48}]}, "ground_state": {"method": "r²SCAN", "program": "dft", "energy_above_hull_meV_per_atom": 44, "magnetic_order": "none"}, "notes_on_the_results": {"notes": ["Another cut of this face gives 0.39 J/m², as the mean of its two sides."]}, "run_times": {"this_property": ["The learned potential PET-OMat, first guess at the structure, which DFT may not use (16 atoms): 11 s on 4 vCPUs (AMD EPYC).", "The learned potential PET-OMat, screening and relaxations of candidate slabs, 3 runs (at most 128 atoms): from 45 s (1 face) to 9.3 min (14 faces) on 16 vCPUs (AMD EPYC), summing to 11 min.", "r²SCAN relaxation in a fixed cell, 8 runs (cell with vacuum): from 16 s (32 atoms, 9 k-points, 4 steps) to 61 s (80 atoms, 6 k-points, 7 steps) on 16 vCPUs (AMD EPYC), summing to 4.2 min.", "r²SCAN single point, 12 runs (cell with vacuum): from 11 s (48 atoms, 4 k-points) to 42 s (80 atoms, 8 k-points) on 16 vCPUs (AMD EPYC), summing to 4.7 min.", "r²SCAN single point, 5 runs: from 14 s (16 atoms, 48 k-points) to 20 s (32 atoms, 4 k-points, cell with vacuum) on 4 vCPUs (AMD EPYC), summing to 86 s.", "r²SCAN single point with band energies, 4 runs (cell with vacuum): from 44 s (48 atoms, 12 k-points, bands at 20 k-points) to 1.7 min (80 atoms, 8 k-points, bands at 17 k-points) on 16 vCPUs (AMD EPYC), summing to 5.1 min.", "r²SCAN single point with band energies (16 atoms, 36 k-points, bands at 1 k-point): 11 s on 4 vCPUs (AMD EPYC).", "HSE06 single point, 5 runs: from 22 s (16 atoms, 36 k-points) to 65 s (48 atoms, 4 k-points, cell with vacuum) on 16 vCPUs (AMD EPYC), summing to 3.3 min.", "Together these used 7.6 vCPU-hours.", "These runs were for 4 cuts of its faces together."]}}